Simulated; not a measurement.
{"material": "amorphous Si₄₉Al₂₆Ba₂₅ oxide", "nominal_atomic_percent": {"Al": 9.92, "Ba": 9.54, "O": 61.83, "Si": 18.7}, "how_its_cells_were_made": "The learned potential PET-MAD-S 1.6 cooled 6 melts of about 101 atoms (starting temperature 4000 to 4300 K) at 88 to 96 K/ps, with its pressure corrected to DFT's, to 45% of their starting temperature, and then to 300 K in a few ps. VASP, in r²SCAN+rVV10 without spin, then relaxed each glass's atoms and volume at 0 K. Springs kept the hot anions from pairing. So fast a quench leaves more disorder than a real glass has, and the composition may really crystallise or unmix.", "cell": "Number 2 of 6. One cell's values scatter about the glass's.", "atoms_in_the_cell": {"Al": 10, "Ba": 9, "O": 62, "Si": 19}, "structure": {"method": "A learned potential's quench, last relaxed in r²SCAN+rVV10 by our DFT code.", "cubic_cell_side_angstrom": 11.519, "positions_angstrom": {"Al": [[8.41, 5.88, 4.77], [3.97, 4.82, 2.56], [10.1, 2.64, 2.58], [1.1, 4.15, 3.05], [4.62, 4.72, 9.05], [7.52, 6.32, 9.98], [3.46, 1.84, 1.4], [4.76, 3.6, 6.55], [9.95, 3.29, 4.99], [1.1, 0.92, 3.21]], "Ba": [[9.23, 10.59, 1.12], [7.58, 2.78, 8.15], [10.16, 6.55, 1.38], [6.0, 8.91, 5.04], [1.26, 9.5, 8.33], [2.54, 6.32, 6.28], [10.33, 6.15, 7.52], [9.7, 11.51, 5.53], [6.08, 10.06, 9.12]], "O": [[5.58, 10.99, 6.3], [4.87, 3.49, 10.31], [4.5, 9.96, 2.38], [11.21, 1.31, 2.28], [7.85, 8.0, 10.09], [10.99, 3.9, 3.65], [7.9, 6.03, 3.1], [3.71, 3.76, 5.22], [0.04, 2.96, 10.98], [2.45, 5.16, 3.33], [8.97, 2.73, 10.45], [0.77, 4.49, 6.76], [5.88, 1.2, 9.43], [8.53, 9.3, 4.92], [5.69, 7.69, 7.49], [8.57, 0.62, 7.9], [3.56, 9.55, 9.67], [0.97, 11.37, 4.57], [1.81, 2.5, 3.76], [1.96, 9.5, 3.16], [4.7, 1.31, 0.37], [5.26, 5.75, 3.27], [2.07, 9.03, 5.79], [2.53, 9.75, 0.61], [3.44, 5.94, 8.92], [6.55, 5.97, 0.88], [1.59, 4.97, 10.51], [8.97, 10.33, 9.76], [4.1, 2.91, 2.76], [5.89, 5.57, 10.11], [10.62, 3.29, 8.53], [5.69, 2.16, 6.38], [9.78, 8.63, 2.68], [4.75, 8.42, 0.25], [6.87, 3.57, 0.25], [2.39, 7.46, 10.87], [2.28, 2.84, 0.71], [7.03, 6.43, 5.69], [0.59, 4.6, 1.42], [1.15, 6.87, 8.56], [6.76, 10.13, 0.82], [10.55, 0.85, 9.8], [10.81, 10.84, 7.72], [4.31, 4.79, 0.86], [6.25, 8.05, 2.44], [3.71, 3.4, 7.96], [10.88, 2.36, 6.14], [9.15, 2.14, 3.95], [2.58, 0.39, 2.21], [10.18, 8.24, 8.7], [3.23, 1.55, 9.75], [9.31, 3.6, 1.37], [8.93, 4.48, 5.68], [8.69, 5.28, 10.85], [11.21, 9.17, 4.78], [3.51, 0.87, 7.22], [9.81, 6.96, 4.84], [5.52, 4.96, 7.37], [3.98, 1.12, 4.72], [1.34, 2.12, 7.96], [7.72, 5.94, 8.24], [10.09, 8.58, 11.37]], "Si": [[3.42, 2.54, 4.2], [0.22, 3.1, 7.29], [2.1, 6.32, 9.73], [1.2, 3.87, 0.12], [5.64, 9.19, 1.4], [2.92, 10.25, 2.1], [1.22, 9.74, 4.64], [9.77, 8.5, 4.27], [9.34, 8.7, 9.96], [8.45, 3.83, 0.04], [5.7, 4.73, 0.06], [6.52, 6.38, 7.21], [4.76, 1.81, 10.36], [2.91, 1.97, 8.24], [6.48, 6.41, 2.43], [10.5, 2.44, 9.94], [9.72, 11.39, 8.73], [3.33, 8.8, 11.04], [4.77, 0.8, 6.17]]}}, "density": {"method": "The volume that VASP's r²SCAN+rVV10 gave after the learned potential's quench.", "known_error": "It was 4% from the measured density (root mean square) in 45 oxide glasses and dense films.", "g_per_cm3": 3.29}, "thermal_conductivity": {"method": "Calculated by the harmonic theory of Allen and Feldman, in r²SCAN+rVV10 without spin, by our plane-wave PAW DFT code. That relaxed the cell's atoms again at its volume, to 0.003 eV/Å, and found its force constants by perturbation theory, at 500 eV and Γ. They were interpolated to 4×4×4 wavevectors, with the long-ranged forces of the Born charges. A mode's diffusivity sums its couplings to the others by the heat flux, and we gave that sum's delta function a Gaussian's standard deviation of 1.3 meV, which is four spacings of the lower half of the modes. The modes have Bose–Einstein statistics, and the structure is frozen at every temperature. Anharmonicity, the long free paths of sound waves, any electrons' heat and a film's interfaces are left out.", "known_error": "It usually reads low, and it failed its check on films. For about 55 bulk oxide glasses at room temperature, it gave a median 0.8 of the measured value, and 0.65 to 1.1 for eight in ten. About a quarter of those were measured as diffusivities, which we multiplied by our own heat capacities. For 19 oxide and nitride films the median was 0.8 too, but that range was 0.5 to 1.6, and it predicted the changes between one laboratory's films no better than assuming none. In–Zn and In–Ga–Zn oxides read 0.45 to 0.75, and no oxide of Hf or Zr could be checked. Other temperatures are nearly unchecked, and the cold values can be much lower still, as Si₃N₄'s was at 100 K.", "at_300_k_w_per_m_k": 0.613, "along_x_y_and_z_at_300_k_w_per_m_k": [0.605, 0.558, 0.677], "by_temperature_w_per_m_k": {"100 K": 0.323, "150 K": 0.434, "200 K": 0.513, "250 K": 0.57, "300 K": 0.613, "400 K": 0.673, "500 K": 0.71, "600 K": 0.734}}, "dielectric_response": {"method": "Perturbation theory in r²SCAN+rVV10 by our DFT code, on a shifted 2×2×2 mesh, with the ions' part from the harmonic modes at Γ. One soft mode can dominate that part in a cell.", "known_error": "These weren't themselves checked against measurements. In 356 oxide cells both constants were a median 2% above those of a method in VASP, whose static constant erred by about 25% against measured oxides. That one was 1.6 to 1.8 times too high for five of nine films with much La or Zr, and only 0.4 to 0.6 of the four highest measured constants, those of Nb₂O₅, SrTa₂O₆, LaLuO₃ and a bismuth borate.", "electronic_dielectric_constant": 2.52, "static_dielectric_constant": 7.55, "mean_born_charges_e": {"Al": 2.59, "Ba": 2.58, "O": -1.75, "Si": 3.12}}, "run_times": ["r²SCAN+rVV10 relaxation, perturbation theory with a field and Allen–Feldman sums in our DFT code (100 atoms): 412 s on 16 vCPUs (AMD EPYC)."]}